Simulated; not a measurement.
{"formula": "Hg2SnF6", "space_group": "P-1", "property": "spin–orbit splittings at the band edges", "method": {"name": "r²SCAN with spin–orbit coupling", "program": "dft", "known_error": "In our tests on 11 semiconductors with no atom heavier than tellurium, r²SCAN's split-off energies were typically 5% under the measured ones (in Carrier and Wei, arXiv:cond-mat/0403409), while its gaps are usually too narrow, and its spin splittings have had only one test against measurement (Sakano et al., arXiv:1205.3005)."}, "notes": ["The bands, and so the gap, were made self-consistent with spin–orbit coupling, with no atom moved.", "The crystal has an inversion, which with time reversal keeps every level twofold, so no band's spins are split.", "Coordinates of k are in the reciprocal axes of the conventional cell.", "The remaining notes are on the crystal's structure and ground state.", "The gap of a halide in r²SCAN+rVV10 is typically 25 to 35% too narrow, by our tests."], "caution": "The crystal's structure or ground state is in some doubt; see the notes after the results.", "values": {"r²SCAN_gap_without_the_coupling_eV": 2.68, "r²SCAN_gap_with_the_coupling_eV": 2.65, "valence_top_at": "zone-boundary point k = (0.5, 0, −0.5)", "conduction_bottom_at": "zone-boundary point k = (0, 0.5, 0)", "valence_spin_splitting_meV": 0, "valence_spin_splitting_coefficient_α_eV_Å": 0, "conduction_spin_splitting_meV": 0, "conduction_spin_splitting_coefficient_α_eV_Å": 0}, "structure": {"cell": {"a": 5.176, "b": 5.853, "c": 4.986, "alpha": 79.82, "beta": 95.21, "gamma": 77.13}, "sites": [["Hg", "2i", 0.3824, 0.3493, 0.4277], ["Sn", "1a", 0, 0, 0], ["F", "2i", 0.0568, 0.3013, 0.796], ["F", "2i", 0.1924, 0.062, 0.3402], ["F", "2i", 0.3443, 0.8214, 0.9292]], "relaxed_in": "r²SCAN+rVV10", "starting_structure": "a guess, made by putting other elements into another crystal's structure, and relaxing or resizing it with learned potentials"}, "ground_state": {"method": "r²SCAN+rVV10", "program": "dft", "energy_above_hull_meV_per_atom": 0, "magnetic_order": "none"}, "notes_on_the_results": {"notes": ["Without the coupling, neither edge is a threefold level that lies clear of the other bands, so no split-off energy is given.", "The remaining notes are on the crystal's structure and ground state.", "The crystal's relaxation moved far from the starting structure."]}, "run_times": {"this_property": ["r²SCAN single point (9 atoms, 75 k-points): 11 s on 4 vCPUs (AMD EPYC).", "r²SCAN single point (9 atoms, 280 k-points): 11 s on 16 vCPUs (AMD EPYC).", "r²SCAN single point with band energies (9 atoms, 75 k-points, bands at 261 k-points): 7 s on 16 vCPUs (AMD EPYC).", "r²SCAN single point with band energies, 2 runs (9 atoms, 75 k-points): 12 s (bands at 15 k-points) and 14 s (bands at 75 k-points) on 4 vCPUs (AMD EPYC).", "r²SCAN+SOC single point with band energies (9 atoms, 75 k-points, with a search for the band edges over many further k-points): 11 s on 16 vCPUs (AMD EPYC).", "Together these used 10 vCPU-minutes."]}}